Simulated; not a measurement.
{"formula": "CoSn2", "space_group": "I4/mcm", "property": "magnetic moments under pressure", "method": {"name": "r²SCAN, from cells of slightly less and more volume with the shape and atoms relaxed, at 0 K", "program": "dft", "known_error": "In our tests of r²SCAN on three strongly magnetic metals, the net moment's fall with pressure was within 12% of the measured one in two of them, but three times too small in YFe₂, and in 29 crystals whose d ln m/d ln V was 1 or more, another meta-GGA found no magnetic order in half, and typically differed by a factor of two in the rest."}, "notes": ["The values leave out spin–orbit coupling.", "The remaining notes are on the crystal's structure and ground state.", "A real form can lie above another if it is made at high pressure or temperature. DFT can also misrank two forms, as r²SCAN puts rutile above anatase, and hcp Co above bcc.", "r²SCAN puts the magnetic metals Cr, Fe and Co too low in energy beside many of their compounds, so one that has been made can seem unstable, most of all where that element is among its competing phases. r²SCAN puts grey tin, the reference for Sn, about 0.1 eV per atom too far below white tin, the metal (against the real difference in Mehl et al., arXiv:2010.07168). So a metal's formation energy can be about 0.1 eV too high for each Sn atom, as our fit to measured intermetallics also finds, with a wide scatter. That changes its energy above the hull only where elemental Sn is a competing phase.", "r²SCAN can give a metal moments that are too large, or that the real one lacks, and can choose the wrong order."], "values": {"log_moment_slope_with_log_volume": 5.15, "hydrostatic_bulk_modulus_GPa": 105}, "structure": {"cell": {"a": 6.32, "c": 5.452}, "sites": [["Co", "4a", 0, 0, 0.25], ["Sn", "8h", 0.1671, 0.6671, 0]], "relaxed_in": "r²SCAN", "starting_structure": "a measured one from the Crystallography Open Database"}, "ground_state": {"method": "r²SCAN", "program": "dft", "energy_above_hull_meV_per_atom": 112, "magnetic_order": "antiferromagnetic"}, "notes_on_the_results": {"notes": ["With 2% less and more volume (steps of 0.02 in ln V), and the shape and atoms relaxed, in the same magnetic order, the pressure changes by +2.22 and −1.97 GPa, which is a bulk modulus of 105 GPa. Each 1% of volume changes a by 0.31% and c by 0.38%.", "The integral of the spin density's size, which is 0.26 μB per atom, changes by −10.04% when squeezed and by +10.54% when stretched, so d ln m/d ln V is 5.15.", "The remaining notes are on the crystal's structure and ground state.", "Another structure of this formula, one built by analogy with a form of IrSn₂, in space group Fm-3m, lies 55 meV per atom below the crystal."]}, "run_times": {"this_property": ["r²SCAN relaxation in a fixed cell, 5 runs (12 atoms, 384 k-points, spin-polarised): from 34 s to 81 s (both of those: 3 steps) on 16 vCPUs, summing to 4.6 min."]}}